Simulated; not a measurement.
{"formula": "Cs2SnP2Se6", "space_group": "P2_1/c", "property": "relaxed structure and ground state", "method": {"name": "optB88-vdW", "program": "VASP 6.6.1", "in_general": "The crystal is relaxed with density functional theory in VASP, a plane-wave PAW code, using optB88-vdW, a nonlocal van der Waals functional, with spin. DFT starts from a learned potential's guess (PET-MAD or PET-OMat) where that lies near the starting structure, and from the starting structure too where the guess goes far. A few collinear magnetic orders are tried wherever a moment survives, and the relaxation keeps the starting symmetry unless such an order lowers it. All this is at 0 K, for perfectly ordered crystals, without zero-point energy, spin–orbit coupling or a Hubbard U. VASP gives the energies, forces and stresses, and our own optimiser moves the atoms and the cell, with the stress corrected for the finite cutoff."}, "values": {"volume_Å3_per_atom": 33.18, "density_g_per_cm3": 4.19, "formation_energy_eV_per_atom": -0.627, "band_gap_eV": 1.57, "least_direct_gap_eV": 1.6, "magnetic_order": "none"}, "structure": {"cell": {"a": 10.191, "b": 13.084, "c": 10.974, "beta": 93.94}, "sites": [["Cs", "4e", 0.1161, 0.1663, 0.1001], ["Cs", "4e", 0.3473, 0.656, 0.848], ["Sn", "4e", 0.275, 0.0164, 0.7321], ["P", "4e", 0.026, 0.04, 0.4115], ["P", "4e", 0.4718, 0.5804, 0.4681], ["Se", "4e", 0.0076, 0.5802, 0.7657], ["Se", "4e", 0.1312, 0.6582, 0.1199], ["Se", "4e", 0.2224, 0.1072, 0.4404], ["Se", "4e", 0.2509, 0.5771, 0.4648], ["Se", "4e", 0.4373, 0.192, 0.9036], ["Se", "4e", 0.4621, 0.0955, 0.219]], "relaxed_in": "optB88-vdW", "starting_structure": "a measured one from the Crystallography Open Database", "before_relaxation": {"space_group": "P2_1/c", "cell": {"a": 10.23, "b": 12.99, "c": 10.95, "beta": 94.53}, "sites": [["Cs", "4e", 0.114, 0.1658, 0.0978], ["Cs", "4e", 0.3426, 0.6563, 0.8407], ["Sn", "4e", 0.2774, 0.0184, 0.7303], ["P", "4e", 0.022, 0.0396, 0.4123], ["P", "4e", 0.4707, 0.5792, 0.4663], ["Se", "4e", 0.0004, 0.5792, 0.7695], ["Se", "4e", 0.1366, 0.6526, 0.1178], ["Se", "4e", 0.2126, 0.1068, 0.4346], ["Se", "4e", 0.2551, 0.5718, 0.4591], ["Se", "4e", 0.4426, 0.1911, 0.9076], ["Se", "4e", 0.4643, 0.094, 0.217]]}}, "measured": ["Measured at 293 K: a = 10.230 Å, b = 12.990 Å, c = 10.950 Å and β = 94.53° (Haynes et al., Journal of the American Chemical Society, 2017; COD 4131436). The relaxed volume is 0.6% larger. In the measured cell, the relaxed fractional coordinates put every atom within 0.12 Å of its measured place."], "notes_on_the_results": {"notes": ["Relaxed Cs₂SnP₂Se₆: space group P2_1/c, 44 atoms in the primitive cell, 33.18 Å³ per atom, 4.19 g/cm³", "Neighbours: Cs1 has 11 Se at 3.65 to 4.28 Å [1 more Se at 4.87 Å]. Cs2 has 10 Se at 3.65 to 4.38 Å and 2 P at 3.87 and 4.25 Å [1 more P at 4.55 Å]. Sn has 6 Se at 2.86 to 3.42 Å. P1 has 3 Se (1 at 2.19 and 2 at 2.24 Å) and 1 P at 2.30 Å. P2 has 3 Se (1 at 2.19, 1 at 2.21 and 1 at 2.25 Å), 1 P at 2.28 Å and 1 Cs at 3.87 Å. Se1, Se2 and Se4 have 1 P at 2.24 to 2.25 Å, 1 Sn at 2.86 to 3.00 Å (P–Se–Sn 80 to 83°) and 4 Cs at 3.65 to 4.38 Å. Se3, Se5 and Se6 have 1 P at 2.19 to 2.21 Å, 1 Sn at 3.07 to 3.42 Å and 3 Cs at 3.65 to 4.06 Å. The shortest Sn–P distance is 3.41 Å.", "Formation energy: −0.627 eV per atom, from bcc Cs (space group Im-3m), grey Sn (space group Fd-3m), black P (space group Cmce; measured enthalpies usually start from red P or else from white P, which lies higher) and trigonal Se (space group P3_121).", "Magnetism: no moments survive from a start with parallel spins.", "Band gap (optB88-vdW): 1.57 eV, indirect, from a point near k = (0.35, 0, −0.26) to Γ. At their nearest, the two edges' k-points lie 0.25 Å⁻¹ apart. The least direct gap is 1.60 eV, at Γ. Here k is in the reciprocal axes of the conventional cell."]}, "run_times": {"this_calculation": ["The learned potential PET-MAD, first guess at the structure, which DFT may not use (44 atoms): 12 s on 4 vCPUs (AMD EPYC).", "VASP, optB88-vdW single point, 2 runs (44 atoms): 6.1 min (4 k-points, spin-polarised, light settings) and 7.9 min (16 k-points) on 32 vCPUs (AMD EPYC).", "The learned potential PET-OMat, finite-difference Hessian to precondition DFT's relaxation (44 atoms): 16 s on 4 vCPUs (AMD EPYC).", "VASP, optB88-vdW relaxation (44 atoms, 4 k-points, 5 steps): 25 min on 32 vCPUs (AMD EPYC).", "VASP, optB88-vdW single point with band energies (44 atoms, 8 k-points, bands at 72 k-points): 60 min on 32 vCPUs (AMD EPYC).", "Together these used 53 vCPU-hours."]}}